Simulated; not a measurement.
{"formula": "LaFeIrSi2", "space_group": "I-4m2", "property": "magnetic ground state among collinear orders", "method": {"name": "r²SCAN", "program": "dft", "known_error": "On metals of V to Ni other than oxides and halides in our tests, it told rightly whether a magnet has a net moment or is an antiferromagnet in 82 of 96, made strong magnets' net moments 14% too large on average, and gave moments to 13 of 22 that have no magnetic order. Its competing phases and elements may have used any of our builds. Put on one zero, their energies agreed within 0.13 meV per atom in nine of ten, but about one magnetic run in fifty ended in another state."}, "notes": ["The moments are spins alone, and a site's is that within a sphere whose radius is about 0.4 of its atom's shortest bond.", "The values with spin–orbit coupling rest on a further run, with no atom moved and the spins started along c. All the others leave it out.", "r²SCAN puts the magnetic metals Cr, Fe and Co too low in energy beside many of their compounds, so one that has been made can seem unstable, most of all where that element is among its competing phases.", "Plain r²SCAN's moments in the antiferromagnetic metals that we tested were about right where the measured ones are large, but 1 to 2 μB too high where those are about 2 μB or less. Plain r²SCAN also gives moments, small or large, to many metals that have no magnetic order."], "caution": "Some of these results are doubtful; see the notes after them.", "values": {"magnetic_order": "antiferromagnetic", "kind_of_order_is_decided_in_this_method": true, "net_moment_μB_per_formula_unit": 0.0, "site_moments_μB": {"Fe": [1.76, -1.76], "Si": [0.04, -0.04, 0.0]}, "with_spin_orbit": {"sizes_of_spin_moments_μB": {"Fe": 1.77}}, "without_it_on_the_same_k_points": {"sizes_of_spin_moments_μB": {"Fe": 1.77}}, "list_of_orders": [{"order": "the ground state's order (spins opposed in half of the Fe–Fe pairs at 4.13 Å, all at 5.85 Å and half at 5.89 Å)", "energy_meV_per_magnetic_atom": -130}, {"order": "spins opposed in all of the Fe–Fe pairs at 4.13 Å, none at 5.85 Å and half at 5.89 Å (2.5 μB on Fe)", "energy_meV_per_magnetic_atom": -112}, {"order": "spins opposed in none of the Fe–Fe pairs at 4.13 Å, none at 5.85 Å and all at 5.89 Å (2.2 μB on Fe)", "energy_meV_per_magnetic_atom": -52}, {"order": "parallel spins (2.3 μB on Fe)", "energy_meV_per_magnetic_atom": 0}]}, "structure": {"cell": {"a": 4.107, "c": 10.226}, "sites": [["La", "2a", 0, 0, 0], ["Fe", "2c", 0, 0.5, 0.25], ["Ir", "2d", 0, 0.5, 0.75], ["Si", "4e", 0, 0, 0.3664]], "relaxed_in": "r²SCAN", "starting_structure": "a calculated one, made by putting other elements into a structure from the Materials Project or the Crystallography Open Database and relaxing it with the learned potential PET-OMat"}, "ground_state": {"method": "r²SCAN", "program": "dft", "energy_above_hull_meV_per_atom": 31}, "notes_on_the_results": {"notes": ["By their coarse meshes of k-points, the list's energies can be several meV off.", "Spins are opposed in half of the Fe–Fe pairs at 4.11 Å and in all at 5.81 Å. The spins form alternating (101) layers, 3.8 Å apart.", "This is the lowest state found from 11 collinear starts. The list's distances and energies, per Fe, are from rougher runs with fewer k-points, on one structure close to the final one. With the two compared states relaxed and with the full k-points, this state lies 38 meV per Fe below the state without moments.", "By our own fit to the orders' energies, the Fe–Fe pairs at 4.13 Å favour opposed spins, yet this order has half of them parallel. So a non-collinear order, which this search leaves out, may be lower."]}}